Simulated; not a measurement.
{"formula": "LiCrP2Se6", "space_group": "C2", "property": "Bader charges", "method": {"name": "r²SCAN+rVV10, with Bader's analysis of the density", "program": "our DFT code", "known_error": "In our tests on over 100 crystals, our DFT code's and VASP's mean charges of an element differed by 0.01 e in the median, and by about 0.3 e at most, in perchlorates, where our DFT code's match a calculation with all the electrons."}, "notes": ["A Bader charge is not an oxidation state: in a salt it's usually smaller, and in an alloy it also counts how the atoms share the space.", "Our own script averages the atoms' charges, and gives any maximum of the density on a bond between two like atoms of a non-metal or metalloid to those atoms.", "The remaining notes are on the crystal's structure and ground state.", "Without a U, the gap in r²SCAN+rVV10 of a compound with moments on an open d shell can be several times too narrow.", "r²SCAN+rVV10 can choose the wrong magnetic order, or give one to a crystal that really has none."], "caution": "The crystal's structure or ground state is in some doubt; see the notes after the results.", "structure": {"cell": {"a": 6.25, "b": 10.829, "c": 7.012, "beta": 106.65}, "sites": [["Li", "2a", 0, 0, 0], ["Cr", "2a", 0, 0.6658, 0], ["P", "4c", 0.0526, 0.3328, 0.1627], ["Se", "4c", 0.2306, 0.5087, 0.2487], ["Se", "4c", 0.2325, 0.669, 0.7534], ["Se", "4c", 0.2395, 0.8204, 0.2468]], "relaxed_in": "r²SCAN+rVV10", "starting_structure": "a calculated one, made by putting other elements into a structure from the Materials Project or the Crystallography Open Database and relaxing it with the learned potential PET-OMat"}, "values": {"mean_charges_e": {"Li": 0.89, "Cr": 1.24, "P": 0.4, "Se": -0.49}, "mean_basin_volumes_Å3": {"Li": 3.7, "Cr": 11.0, "P": 14.6, "Se": 30.6}}, "ground_state": {"method": "r²SCAN+rVV10", "program": "our DFT code", "energy_above_hull_meV_per_atom": 0, "magnetic_order": "ferromagnetic", "kind_of_order_is_decided_in_this_method": false}, "notes_on_the_results": {"notes": ["The remaining notes are on the crystal's structure and ground state.", "The magnetic order is undecided, since the lowest states are too close to rank with confidence.", "The gap depends on the order: in r²SCAN+rVV10 and on the same k-points, another state, with opposed spins and no net moment, has a gap that is 0.20 eV wider."]}, "run_times": {"this_property": ["Our DFT code, r²SCAN+rVV10 single point with Bader charges (10 atoms, 192 k-points, spin-polarised): 85 s on 16 vCPUs (Intel Xeon)."]}}